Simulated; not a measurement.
{"formula": "Ag2CdSiSe2S2", "space_group": "C2", "property": "point defect", "of": {"defect": "F on Se's site"}, "method": {"name": "HSE06 supercell at one k-point, with the atoms held where r²SCAN left them after a search in PBEsol, and corrected for its size", "program": "VASP 6.6.1, with our DFT code for the band gap and the permittivities, and pydefect 0.10.1 for the correction"}, "notes": ["Charges from +1 to −1 were calculated, in a supercell of 48 atoms whose images lie 10.8 Å apart. There, at one mean-value k-point, away from Γ, VASP relaxed twelve defect structures with PBEsol, and then, with r²SCAN, the best at each charge that the defect held. A relaxation stops, often at its first step in the second functional, once it is predicted to gain under 4 meV more in the first or 8 meV in the second, and that gain is counted. One that runs out of steps may have up to 50 meV left. The size correction (after Kumagai and Oba) uses a static permittivity of 8.7 to 10.2 by axis.", "Only the nearest neighbours are listed, so longer bonds may be left out.", "The remaining notes are on the crystal's structure and ground state.", "r²SCAN puts Cu's and Ag's filled d levels too high, so such a compound's gap is typically 0.6 to 1.1 eV too narrow, and can close."], "values": {"host_band_gap_eV": 1.72, "stable_charges": [1, -1], "transition_levels": [{"charges": "+1/-1", "above_valence_band_eV": 1.39, "below_conduction_band_eV": 0.33}]}, "structure": {"cell": {"a": 13.061, "b": 5.675, "c": 5.685, "beta": 115.06}, "sites": [["Ag", "4c", 0.2498, 0, 0.2875], ["Cd", "2a", 0, 0.5184, 0], ["Si", "2b", 0, 0.0255, 0.5], ["Se", "4c", 0.1207, 0.7959, 0.8344], ["S", "4c", 0.1065, 0.2337, 0.3819]], "relaxed_in": "r²SCAN", "starting_structure": "a calculated one from the Open Quantum Materials Database"}, "ground_state": {"method": "r²SCAN", "program": "our DFT code", "energy_above_hull_meV_per_atom": 33, "magnetic_order": "none"}, "notes_on_the_results": {"notes": ["VASP then ran HSE06 on three of the defect's structures and on the perfect cell, with the atoms held. Those are the states that were stable in r²SCAN or might become so, and the hybrid hasn't tested any other charge. The valence-band top is the perfect cell's highest level, moved by r²SCAN's step from its k-point to the true top, and the gap of 1.7 eV is HSE06's by our DFT code.", "As the Fermi level rises through the gap, the defect's charge goes from +1 to −1. (+1/−1) lies 1.39 eV above the valence-band top and 0.33 eV below the conduction-band bottom. It takes more than one electron at once (negative U), and there the charge 0 lies 0.29 eV higher.", "Counting from the valence-band top, the study from r²SCAN's energies, in the same gap, has (+1/−1) at 1.23 eV.", "At a charge of +1, it has 1 Si at 1.61 Å, where Se had 1 Si at 2.29 Å, 2 Ag at 2.67 Å and 1 Cd at 2.67 Å (of which 2 Ag are now 3.77 to 3.83 Å away and 1 Cd is now 3.50 Å away), and lies 0.8 Å off the site. At a charge of −1, it has 1 Si at 1.61 Å, where Se had 1 Si at 2.29 Å, 2 Ag at 2.67 Å and 1 Cd at 2.67 Å (of which 2 Ag are now 2.93 to 2.98 Å away and 1 Cd is now 3.12 Å away), and lies 1.0 Å off the site, and 2 Ag atoms have moved 1.2 to 1.4 Å off their sites."], "on_the_method": {"known_error": "Twenty donors' levels were 0.13 eV from measured ones on average, but the eight deeper than 0.1 eV were 0.3 off and the worst 1.2."}}, "run_times": {"this_property": ["Our DFT code, r²SCAN single point (8 atoms, 48 k-points): 9 s on 4 vCPUs (Intel Xeon 6975P-C).", "Our DFT code, HSE06 single point with band energies (8 atoms, 75 k-points, bands at 2 k-points): 75 s on 16 vCPUs (AMD EPYC).", "Our DFT code, r²SCAN single point with band energies (8 atoms, 5×5×5 k-mesh, bands at 4 k-points): 21 s on 4 vCPUs (AMD EPYC).", "Our DFT code, r²SCAN DFPT Γ-point phonons, permittivity and Born charges with their ground state (8 atoms, 128 k-points, further k-points of its own for the field's response): 4.7 min on 16 vCPUs (Intel Xeon).", "pydefect, finite-size charge corrections, 13 runs: 2 to 3 s each on 4 vCPUs (AMD EPYC), summing to 34 s.", "Its runs, timed or not, include those on the perfect crystal, and the semilocal search for the defect's structures."]}}